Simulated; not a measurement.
{"material": "amorphous Y₀.₈Si₀.₂O₁.₃₇N₀.₁₅ on GaN", "family": "amorphous insulators on GaN and silicon carbide", "design": {"channel": "GaN", "host": "Y", "guest": "Si", "share": 0.2, "nitrogen": 0.1}, "what": "one cell of amorphous Y₀.₈Si₀.₂O₁.₃₇N₀.₁₅", "formula": "Y32N6O55Si8", "method": "Quenched from the melt with the learned potential PET-MAD, which also gave the vibrations, and relaxed with its cell in r²SCAN (our DFT code). The gap with vibrations is from one snapshot, so its difference from the gap at rest is noisy. A gap is at Γ. It passes over one filled level for every 20 anions, and up to as many empty ones that are spread over fewer than ten atoms. The optical permittivity is from r²SCAN in VASP.", "check_against_measurements": {"summary": "Barriers for holes were compared with 18 photoemission values from three groups, mostly of simple oxides on GaN. A change of insulator within one group's values was 0.63 eV off, against 1.03 eV for predicting no change, but among the metal oxides alone it was hardly better than predicting no change. Barriers for electrons failed the same check (1.6 eV off, no better than no change), and oxynitrides, the interface's own dipole and the other properties are unchecked.", "properties": {"barrier for holes": {"bar": "missed, with an error in a change of 0.63 eV, where 0.5 was allowed and predicting no change gives 1.03", "least_change_taken_as_resolved": "0.65 eV"}}, "failed": {"barrier for electrons": "an error in a change of 1.63 eV, against a bar of 0.50 and 1.60 for predicting no change"}}, "known_limit": "Against 12 measured cases on GaN and SiC, ten of this method's conduction edges were within about 0.8 eV, as often high as low. MgO's was about 3 eV too low, and that of an oxide of Al and Ti 1.5 eV too high. So a change in the barrier for electrons between insulators was no better than predicting none.", "caveats": ["By our own rule, a cell is partly crystallised if its cations' strongest Bragg peak is over half a perfect crystal's. Glassy ones have 0.15 to 0.4 of it, and some lie between.", "The hybrid's gaps of these glasses can miss those of real films by about 2 eV either way. Silica's is 9.9 eV against a measured 8.9 (Afanas'ev and Stesmans, 2000), and MgO's barriers on GaN are 2.3 eV for holes and 0.1 for electrons, against a measured 1.2 and 2.8 (Supardan and colleagues, 2019)."], "quench_ps": 13.8, "partly_crystallised": false, "density_g_cm3": 4.595, "optical_permittivity_zz": 3.67, "gap_ev": {"r2scan": 3.969, "hse06": 4.83, "dielectric_dependent_pbe0": 5.747, "dielectric_dependent_pbe0_with_vibrations": 5.792}, "cations": {"Si": {"anions_around": 4.0, "median_bond_angstrom": 1.66}, "Y": {"anions_around": 6.281, "median_bond_angstrom": 2.297}}, "largest_force_left_ev_angstrom": 0.047, "structure_from_learned_potential": {"lattice_angstrom": [[11.33, 0.0, 0.0], [0.0, 11.33, 0.0], [0.0, 0.0, 11.33]], "sites_fractional": [["O", 0.3575, 0.1328, 0.3716], ["O", 0.2049, 0.86, 0.9658], ["Y", 0.5403, 0.5631, 0.8755], ["O", 0.102, 0.0904, 0.8775], ["Y", 0.3165, 0.4719, 0.0526], ["Y", 0.2693, 0.2111, 0.1835], ["N", 0.858, 0.1561, 0.0751], ["Y", 0.2602, 0.3395, 0.7714], ["O", 0.3956, 0.0997, 0.0771], ["O", 0.9217, 0.7981, 0.3947], ["Y", 0.2155, 0.8783, 0.1706], ["O", 0.5404, 0.9742, 0.353], ["Y", 0.7219, 0.8844, 0.3723], ["O", 0.8084, 0.8275, 0.7016], ["O", 0.6262, 0.8657, 0.0672], ["Si", 0.5524, 0.3702, 0.6113], ["Y", 0.1897, 0.9792, 0.5269], ["Y", 0.7779, 0.3366, 0.8029], ["O", 0.9975, 0.3659, 0.1697], ["Y", 0.9821, 0.5634, 0.8682], ["O", 0.4287, 0.9537, 0.8119], ["Y", 0.7585, 0.4649, 0.0812], ["Y", 0.0216, 0.2623, 0.984], ["Si", 0.9808, 0.3177, 0.3054], ["O", 0.6335, 0.2717, 0.6857], ["O", 0.2073, 0.3114, 0.023], ["O", 0.05, 0.9499, 0.6585], ["O", 0.3474, 0.4865, 0.8534], ["O", 0.704, 0.7357, 0.259], ["N", 0.6447, 0.7995, 0.539], ["Y", 0.0661, 0.5551, 0.1696], ["N", 0.8654, 0.217, 0.3175], ["O", 0.4017, 0.8587, 0.1792], ["Si", 0.7903, 0.0981, 0.9508], ["N", 0.1165, 0.9457, 0.3462], ["O", 0.9768, 0.8883, 0.1185], ["O", 0.1121, 0.7233, 0.2615], ["O", 0.618, 0.3665, 0.4828], ["O", 0.7666, 0.0206, 0.2426], ["N", 0.6427, 0.1078, 0.9224], ["Y", 0.8169, 0.5969, 0.3438], ["Y", 0.8124, 0.7748, 0.0818], ["Y", 0.4718, 0.8297, 0.6543], ["Si", 0.3497, 0.5295, 0.3227], ["O", 0.574, 0.4976, 0.6767], ["O", 0.0646, 0.3334, 0.7907], ["O", 0.7868, 0.0025, 0.5307], ["Y", 0.541, 0.0086, 0.1634], ["O", 0.8847, 0.6068, 0.1581], ["Y", 0.5242, 0.2433, 0.0003], ["Y", 0.7462, 0.2008, 0.4998], ["O", 0.1778, 0.4295, 0.5842], ["O", 0.839, 0.5077, 0.7396], ["O", 0.6324, 0.396, 0.9335], ["O", 0.1444, 0.5779, 0.9932], ["O", 0.3238, 0.7195, 0.7019], ["O", 0.8835, 0.2747, 0.6136], ["O", 0.7083, 0.4666, 0.264], ["Y", 0.7128, 0.6411, 0.6519], ["Si", 0.4604, 0.0546, 0.4393], ["O", 0.382, 0.2037, 0.8464], ["O", 0.2388, 0.5061, 0.2335], ["O", 0.1283, 0.7678, 0.4954], ["Si", 0.0641, 0.8076, 0.3675], ["O", 0.6677, 0.6252, 0.0217], ["O", 0.8691, 0.1665, 0.8458], ["Y", 0.2667, 0.6953, 0.8847], ["O", 0.9654, 0.4386, 0.387], ["Si", 0.7214, 0.9047, 0.6157], ["Y", 0.9732, 0.4503, 0.5947], ["O", 0.4635, 0.551, 0.2379], ["Y", 0.6289, 0.9059, 0.8816], ["O", 0.626, 0.975, 0.6955], ["O", 0.4202, 0.3368, 0.1378], ["O", 0.3896, 0.9743, 0.541], ["Y", 0.2887, 0.0444, 0.9243], ["O", 0.5514, 0.1345, 0.5142], ["N", 0.6317, 0.2125, 0.185], ["Y", 0.0186, 0.1461, 0.7095], ["O", 0.8187, 0.9546, 0.9353], ["Y", 0.5016, 0.1252, 0.7147], ["O", 0.1883, 0.159, 0.6079], ["O", 0.931, 0.7355, 0.9211], ["O", 0.8937, 0.4117, 0.9544], ["O", 0.4119, 0.6501, 0.0003], ["O", 0.4161, 0.3201, 0.6239], ["Y", 0.5285, 0.7123, 0.1501], ["Y", 0.9881, 0.0456, 0.2294], ["Y", 0.2554, 0.286, 0.4788], ["Y", 0.5515, 0.3657, 0.2916], ["O", 0.5859, 0.729, 0.7842], ["Si", 0.7721, 0.1649, 0.2023], ["O", 0.1537, 0.0688, 0.1228], ["O", 0.3746, 0.4001, 0.3817], ["O", 0.866, 0.6111, 0.5345], ["O", 0.1105, 0.2503, 0.3354], ["Y", 0.2304, 0.617, 0.5753], ["Y", 0.9728, 0.7749, 0.6157], ["O", 0.3341, 0.6296, 0.4196], ["Y", 0.0134, 0.9129, 0.9331], ["O", 0.0699, 0.6268, 0.7024]]}, "structure_after_r2scan": {"lattice_angstrom": [[11.122, -0.063, -0.268], [-0.063, 11.258, -0.126], [-0.268, -0.126, 11.651]], "sites_fractional": [["O", 0.3434, 0.1226, 0.3979], ["O", 0.2014, 0.8635, 0.9642], ["Y", 0.5419, 0.564, 0.8728], ["O", 0.0949, 0.0792, 0.8752], ["Y", 0.3096, 0.4725, 0.0262], ["Y", 0.2757, 0.2268, 0.1828], ["N", 0.8488, 0.1595, 0.0756], ["Y", 0.2558, 0.3309, 0.754], ["O", 0.3958, 0.1056, 0.0774], ["O", 0.9284, 0.7936, 0.3925], ["Y", 0.2074, 0.8824, 0.1656], ["O", 0.5429, 0.9833, 0.363], ["Y", 0.7237, 0.8868, 0.3818], ["O", 0.8341, 0.8351, 0.7045], ["O", 0.6144, 0.8655, 0.0734], ["Si", 0.5507, 0.3767, 0.6061], ["Y", 0.1989, 0.0063, 0.5123], ["Y", 0.7797, 0.3374, 0.8062], ["O", 0.9799, 0.3802, 0.1758], ["Y", 0.9856, 0.5718, 0.8616], ["O", 0.4268, 0.9441, 0.8156], ["Y", 0.7695, 0.4699, 0.0815], ["Y", 0.0194, 0.2572, 0.9806], ["Si", 0.9729, 0.3225, 0.3039], ["O", 0.6287, 0.2825, 0.6869], ["O", 0.2032, 0.3074, 0.0274], ["O", 0.0637, 0.9624, 0.6341], ["O", 0.3471, 0.4806, 0.842], ["O", 0.6991, 0.74, 0.2666], ["N", 0.6553, 0.7991, 0.5452], ["Y", 0.0644, 0.5634, 0.1499], ["N", 0.8609, 0.2157, 0.3148], ["O", 0.3971, 0.8539, 0.1846], ["Si", 0.7848, 0.0995, 0.9491], ["N", 0.1172, 0.9457, 0.3415], ["O", 0.9843, 0.8932, 0.1146], ["O", 0.1172, 0.7223, 0.2578], ["O", 0.6131, 0.3646, 0.4806], ["O", 0.7662, 0.0124, 0.24], ["N", 0.6377, 0.1125, 0.9068], ["Y", 0.8233, 0.6015, 0.3479], ["Y", 0.8065, 0.7817, 0.0953], ["Y", 0.4813, 0.8257, 0.6559], ["Si", 0.3393, 0.4994, 0.3106], ["O", 0.5776, 0.5066, 0.6688], ["O", 0.0631, 0.3217, 0.7952], ["O", 0.7914, 0.0062, 0.5431], ["Y", 0.5322, 0.004, 0.1752], ["O", 0.8848, 0.6182, 0.1717], ["Y", 0.5274, 0.2439, 0.0019], ["Y", 0.7398, 0.1978, 0.4963], ["O", 0.1601, 0.4341, 0.6025], ["O", 0.8449, 0.503, 0.7349], ["O", 0.6411, 0.397, 0.9299], ["O", 0.1478, 0.589, 0.9821], ["O", 0.3495, 0.7014, 0.7045], ["O", 0.8755, 0.2663, 0.6155], ["O", 0.7147, 0.4694, 0.2565], ["Y", 0.7232, 0.6437, 0.6566], ["Si", 0.4587, 0.0509, 0.4537], ["O", 0.3809, 0.2001, 0.8419], ["O", 0.2406, 0.5032, 0.2051], ["O", 0.1425, 0.7621, 0.4871], ["Si", 0.073, 0.8052, 0.3641], ["O", 0.6648, 0.6263, 0.0309], ["O", 0.8679, 0.1648, 0.8507], ["Y", 0.267, 0.7061, 0.8725], ["O", 0.9575, 0.433, 0.397], ["Si", 0.7325, 0.9059, 0.6262], ["Y", 0.9622, 0.4392, 0.591], ["O", 0.4636, 0.5615, 0.2786], ["Y", 0.6156, 0.9007, 0.8929], ["O", 0.6352, 0.9665, 0.7077], ["O", 0.4401, 0.3656, 0.1171], ["O", 0.3932, 0.96, 0.5438], ["Y", 0.2859, 0.0453, 0.923], ["O", 0.552, 0.1297, 0.5341], ["N", 0.6236, 0.203, 0.1858], ["Y", 0.0146, 0.1406, 0.7075], ["O", 0.8094, 0.954, 0.9423], ["Y", 0.5177, 0.1232, 0.7309], ["O", 0.1832, 0.1828, 0.6045], ["O", 0.9155, 0.7238, 0.9407], ["O", 0.9062, 0.4228, 0.9551], ["O", 0.4127, 0.6495, 0.9946], ["O", 0.4085, 0.3379, 0.6084], ["Y", 0.5238, 0.7037, 0.1547], ["Y", 0.9948, 0.0545, 0.229], ["Y", 0.2511, 0.3118, 0.4747], ["Y", 0.5613, 0.3673, 0.2838], ["O", 0.6035, 0.728, 0.7896], ["Si", 0.7677, 0.1584, 0.2007], ["O", 0.1556, 0.0772, 0.1293], ["O", 0.3636, 0.3542, 0.3277], ["O", 0.8754, 0.6133, 0.5396], ["O", 0.1061, 0.2552, 0.3268], ["Y", 0.2286, 0.6145, 0.5853], ["Y", 0.9861, 0.7861, 0.6021], ["O", 0.2881, 0.5311, 0.4329], ["Y", 0.0018, 0.9017, 0.9318], ["O", 0.0921, 0.6682, 0.7256]]}, "run_times": ["r²SCAN and HSE06 on the channel's crystal in our DFT code (4 atoms): 11 s on 16 vCPUs (Intel Xeon).", "melt, quench and vibrations of the glass with PET-MAD, 6 runs (101 atoms): 1,606 to 2,241 s each on 4 vCPUs (AMD EPYC).", "r²SCAN relaxation of the glass in our DFT code, 6 runs (101 atoms): 169 to 1,424 s each on 16 vCPUs (Intel Xeon).", "levels of the glass in our DFT code, once with HSE06 and twice with dielectric-dependent PBE0, 6 runs (101 atoms): 273 to 439 s each on 16 vCPUs (Intel Xeon).", "melt and quench of the insulator on the channel with PET-MAD, 10 runs (290 atoms): 866 to 1,976 s each on 16 vCPUs (AMD EPYC, Intel Xeon).", "r²SCAN relaxation of the stack in our DFT code, 10 runs (380 atoms): 335 to 1,634 s each on 16 vCPUs (Intel Xeon)."]}